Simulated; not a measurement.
{"property": "core-level binding energies and their shifts (XPS)", "surface": "bare amorphous Al₂O₃", "species": "ZrCl4 (zirconium tetrachloride), after a reaction on the surface. It is split into Cl3Zr (bonded to the surface's Al and O) and Cl (bonded to the surface's Al). Within the adsorbate 1 Zr–Cl bond opened. Within the slab 1 Al–O bond opened and 1 Al–O bond formed.", "structure_from": "r²SCAN+rVV10 in our DFT code relaxed it, after a search with a learned potential. That search was for the whole adsorbate and met this product on the way, so other products may lie lower, and the barrier to it wasn't calculated. In that functional it lies at -3.21 eV from the clean slab and the free adsorbate.", "series": ["Core levels of the products of the adsorption of the compounds MCl4 on bare amorphous Al₂O₃, changing the central atom M", "Core levels of the products of the adsorption of ZrCl4 on bare Al₂O₃, changing its form and face", "Core levels of the products of the adsorption of ZrCl4 on amorphous Al₂O₃, changing how the surface is ended"], "slab": "The slab was cut from a glass that the learned potential PET-MAD-S 1.6 quenched from the melt, and that r²SCAN+rVV10 relaxed to zero stress. Its lower part is held, and carries three split water molecules. That potential placed the water, and annealed the slab, and r²SCAN+rVV10 then chose among several forms. Here its cell has 36 Al, 57 O, 6 H, Zr and 4 Cl in all, on 1.11 nm², which makes 0.90 of the added species per nm². This is one patch of 1.1 nm² of one glass, whose sites differ from each other and from other patches'.", "definition": "A binding energy is the energy that takes one electron out of that atom's core shell, with the other electrons relaxed and the nuclei held, as in the main line of an X-ray photoelectron spectrum (XPS). It counts from the clean face's vacuum level, with the substrate's own lines held where they are on the clean face, as spectra are aligned in practice. A measured spectrum counts from the sample's Fermi level, and so lies several eV lower, so it's the distances between the lines here, the substrate's included, that compare with one. A shift is this line less the other, so that a positive one is a higher binding energy. Its initial-state part is the change in the depth of the shell's Kohn–Sham level without a hole, and its final-state part is the rest, which is negative where the hole is better screened. Satellites, multiplets and vibrations are left out.", "method": "Plane-wave PAW DFT in VASP 6.6.1, in r²SCAN, HSE06 and PBEsol, all on that one structure, with a cutoff of 450 eV, real-space projectors, Gaussian smearing of 0.05 eV, the Γ point, and the Coulomb kernel cut off across the vacuum. The PAW files are Al_GW, O, H, Zr_sv and Cl_GW. Each energy is the difference of two self-consistent total energies, with and without the hole (ΔSCF). The hole is spherical and has no spin, and the rest of the core is frozen. The runs have no spin. The electron leaves the slab. Our own classical correction turns the thin slab, with a hole in every cell, into a thick solid with one hole. It treats the hole as a charge in a layered dielectric (after Komsa and Pasquarello, Phys. Rev. Lett. 110, 095505, 2013), whose permittivity is the slab's own answer to a field in r²SCAN. With a hole the bands' fillings are held, with few or no empty bands, so VASP's warnings of too few bands and of their order are expected. The energy is minimised until a step gains under 3 meV, or for at most 16 steps (twice, if those still gain over 30), in PBEsol from the ground state's orbitals, and then in each other functional from the last one's. That aims at the state which grows out of the ground state, though where the hole pulls an empty level down, electrons can drift into it. Charges are Bader's, from critic2, and count the hole's own. They're only a rough guide to a shift, since a hole makes its atom's basin swell, and the border between two atoms of one element moves easily. So a species' gain of Bader electrons overstates what the hole draws from the slab, most of all where its atom is bonded to the surface. A bond here is a distance within about 0.4 Å of the sum of two covalent radii.", "scale": "The calculation gives only differences, so each functional is made to match one measured line of each element, which no shift depends on: Zr 3d5/2 at 178.8 eV from the Fermi level in zirconium (as given by the X-Ray Data Booklet), with HSE06 made to match r²SCAN on ZrCl4 gas instead; Cl 2p3/2 at 207.39 eV in HCl gas (as given by Beach, 1985); O 1s at 539.9 eV in H2O gas (as given by Ozaki et al., 2016); Al 2p3/2 at 72.7 eV from the Fermi level in aluminium (as given by Preobrajenski et al., 2021), with HSE06 made to match r²SCAN on AlCl3 gas instead. ", "known_errors": "Our lab check was on OH, water and small molecules on oxides, half of them on TiO₂. r²SCAN missed 14 measured shifts between two lines of one element in one sample by 0.30 eV on average, or 11% of their mean size (HSE06 by 0.31 eV and PBEsol by 0.29 eV), and by 1.1 at most, and had the right sign in 14 of the 14 of 0.2 eV or more. It missed 4 distances between lines of unlike elements by 0.34 eV on average, or 0.16% (HSE06 by 0.26 eV and PBEsol by 0.53 eV), and by 0.5 at most. That met our own marks. It had no case like this one, with such a species on this sort of substrate, so these values' errors may be larger. A transition metal's own line in a compound is less sure: r²SCAN missed 6 measured shifts of Ti, Cr, Fe and Co between gases by 0.45 eV on average, or 18% (HSE06 by 0.30 eV). The scale of Zr and Al is set in a metallic crystal, and carries over to other materials less well. On such scales r²SCAN's binding energies of gases were off from measurements by -0.1 to +0.1 eV for Sn, -1.2 to -0.3 eV for Ti, -1.1 to -0.3 eV for Cr, +0.3 to +0.4 eV for Fe and +0.2 to +0.9 eV for Co (at most 0.3%), and no other element was tested. A distance between such a line and another element's has that error too, and shifts between like compounds should be surer. On the molecules by which we chose the PAW files, r²SCAN's shifts differed on average from those of all-electron PySCF, whose whole core relaxes, by 0.05 eV for Zr (2%; 4 molecules; 0.05 eV in the final-state part alone), 0.09 eV for Cl (3%; 7 molecules; 0.03 eV in the final-state part alone), 0.03 eV for O (2%; 8 molecules; 0.05 eV in the final-state part alone) and 0.15 eV for Al (6%; 6 molecules; 0.09 eV in the final-state part alone). In tests on a few insulators and semiconductors, a line moved by 0.03 eV on average and 0.16 at most with the holes twice as far apart, at the same coverage (21 holes, in PBEsol); by 0.03 eV on average and 0.10 at most with a thicker slab (9 holes, in PBEsol); by 0.01 eV on average and 0.08 at most with a finer k-mesh (15 holes, in PBEsol); by 0.03 eV on average and 0.13 at most with a cutoff of 600 eV and exact projectors (9 holes, in r²SCAN). Between our thin slabs of one compound, the distance of the substrate's own lines from each other varies by up to about 0.4 eV (0.7 in SrTiO₃). No shift of a surface species from a free molecule was checked against measurements, and such a one also has the error of the face's vacuum level. The lines are for this coverage, and include the field of the species in the other cells. In three PBEsol tests outside metals, a quarter of the coverage moved a line by 0.14 to 0.37 eV, or 14 to 27% of the species' change to the vacuum level. A line also depends on its structure: bonds 0.02 Å shorter moved one molecule's Hf 4f by 0.22 eV.", "not_calculated": "The lines of 2 further sorts of atom in or beside the species.", "substrate": {"about": "Its own lines are of a hole on one atom near the clean slab's middle, which is only 4 Å under its outermost atoms, moved by their initial-state shifts to the mean of that element's atoms there.", "binding_energy_eV": {"Al 2p3/2": {"r²SCAN": 80.01, "HSE06": 79.96, "PBEsol": 79.77}, "O 1s": {"r²SCAN": 536.87, "HSE06": 536.83, "PBEsol": 536.89}}, "standard_deviation_of_those_atoms'_levels_in_r²SCAN_eV": {"Al": 0.31, "O": 0.49}, "electronic_permittivity_in_the_slab's_middle_in_r²SCAN": 2.8, "change_of_the_vacuum_level_from_the_clean_face's_in_r²SCAN_eV": -0.03}, "lines": [{"line": "Zr 3d5/2", "atom": "Zr1", "which_is": "Zr in Cl3Zr, bonded to 3 Cl, and to 2 O of the surface", "atoms_like_it_with_itself": 1, "bond_lengths_ang": {"Cl": [2.33, 2.36, 2.54], "surface O": [1.99, 2.14]}, "height_over_the_clean_face's_outermost_heavy_atom_ang": 1.4, "binding_energy_eV": {"r²SCAN": 188.69, "HSE06": 188.74, "PBEsol": 188.26}, "shifts": [{"from": "free ZrCl4's Zr bonded to 4 Cl", "eV": {"r²SCAN": -0.66, "HSE06": -0.61, "PBEsol": -0.7}, "initial-state_part_in_r²SCAN_eV": 0.14, "final-state_part_in_r²SCAN_eV": -0.8}], "in_r²SCAN": {"bader_charge_without_and_with_the_hole_e": [2.45, 2.41], "species'_gain_of_bader_electrons_with_the_hole": 0.4, "correction_for_the_hole's_images_already_included_eV": 3.0}}, {"line": "Cl 2p3/2", "atom": "Cl2", "which_is": "Cl, bonded to Al of the surface", "atoms_like_it_with_itself": 1, "bond_lengths_ang": {"surface Al": [2.22]}, "height_over_the_clean_face's_outermost_heavy_atom_ang": 0.4, "binding_energy_eV": {"r²SCAN": 204.24, "HSE06": 204.23, "PBEsol": 204.26}, "shifts": [{"from": "free ZrCl4's Cl bonded to Zr", "eV": {"r²SCAN": -1.76, "HSE06": -1.8, "PBEsol": -1.75}, "initial-state_part_in_r²SCAN_eV": -1.08, "final-state_part_in_r²SCAN_eV": -0.68}], "in_r²SCAN": {"bader_charge_without_and_with_the_hole_e": [-0.81, -0.01], "species'_gain_of_bader_electrons_with_the_hole": 0.13, "correction_for_the_hole's_images_already_included_eV": 2.84}}, {"line": "Cl 2p3/2", "atom": "Cl3", "which_is": "Cl in Cl3Zr, bonded to Zr, and to Al of the surface", "atoms_like_it_with_itself": 1, "bond_lengths_ang": {"Zr": [2.54], "surface Al": [2.3]}, "height_over_the_clean_face's_outermost_heavy_atom_ang": 1.9, "binding_energy_eV": {"r²SCAN": 206.05, "HSE06": 206.11, "PBEsol": 206.0}, "shifts": [{"from": "free ZrCl4's Cl bonded to Zr", "eV": {"r²SCAN": 0.06, "HSE06": 0.08, "PBEsol": -0.01}, "initial-state_part_in_r²SCAN_eV": 0.7, "final-state_part_in_r²SCAN_eV": -0.64}], "in_r²SCAN": {"bader_charge_without_and_with_the_hole_e": [-0.73, 0.02], "species'_gain_of_bader_electrons_with_the_hole": 0.18, "correction_for_the_hole's_images_already_included_eV": 3.02}}, {"line": "Cl 2p3/2", "atom": "Cl4", "which_is": "Cl in Cl3Zr, bonded to Zr", "atoms_like_it_with_itself": 2, "bond_lengths_ang": {"Zr": [2.36]}, "height_over_the_clean_face's_outermost_heavy_atom_ang": 1.7, "binding_energy_eV": {"r²SCAN": 204.92, "HSE06": 204.95, "PBEsol": 204.91}, "shifts": [{"from": "free ZrCl4's Cl bonded to Zr", "eV": {"r²SCAN": -1.08, "HSE06": -1.08, "PBEsol": -1.09}, "initial-state_part_in_r²SCAN_eV": -0.24, "final-state_part_in_r²SCAN_eV": -0.84}], "in_r²SCAN": {"bader_charge_without_and_with_the_hole_e": [-0.61, 0.09], "species'_gain_of_bader_electrons_with_the_hole": 0.17, "range_of_the_like_atoms'_initial-state_shifts_from_this_one_eV": [0.0, 0.31], "correction_for_the_hole's_images_already_included_eV": 3.05}}, {"line": "O 1s", "atom": "O5", "which_is": "surface O bonded to 2 Al, and to Zr of the species", "atoms_like_it_with_itself": 2, "bond_lengths_ang": {"Al": [1.76, 1.89], "species Zr": [2.14]}, "height_over_the_clean_face's_outermost_heavy_atom_ang": 0.2, "binding_energy_eV": {"r²SCAN": 537.22, "HSE06": 537.24, "PBEsol": 537.26}, "shifts": [{"from": "the substrate's own line", "eV": {"r²SCAN": 0.35, "HSE06": 0.41, "PBEsol": 0.37}, "initial-state_part_in_r²SCAN_eV": 0.66, "final-state_part_in_r²SCAN_eV": -0.31}], "in_r²SCAN": {"bader_charge_without_and_with_the_hole_e": [-1.53, -0.89], "range_of_the_like_atoms'_initial-state_shifts_from_this_one_eV": [0.0, 0.17], "correction_for_the_hole's_images_already_included_eV": 2.89}}, {"line": "Al 2p3/2", "atom": "Al6", "which_is": "surface Al bonded to 4 O, and to Cl of the species", "atoms_like_it_with_itself": 1, "bond_lengths_ang": {"O": [1.8, 1.81, 1.85, 1.91], "species Cl": [2.22]}, "height_over_the_clean_face's_outermost_heavy_atom_ang": -1.0, "binding_energy_eV": {"r²SCAN": 80.36, "HSE06": 80.31, "PBEsol": 80.09}, "shifts": [{"from": "the substrate's own line", "eV": {"r²SCAN": 0.35, "HSE06": 0.35, "PBEsol": 0.32}, "initial-state_part_in_r²SCAN_eV": 0.43, "final-state_part_in_r²SCAN_eV": -0.08}], "in_r²SCAN": {"bader_charge_without_and_with_the_hole_e": [2.48, 2.87], "correction_for_the_hole's_images_already_included_eV": 2.75}}, {"line": "Al 2p3/2", "atom": "Al7", "which_is": "surface Al bonded to 3 O, and to Cl of the species", "atoms_like_it_with_itself": 1, "bond_lengths_ang": {"O": [1.67, 1.76, 1.78], "species Cl": [2.3]}, "height_over_the_clean_face's_outermost_heavy_atom_ang": -0.2, "binding_energy_eV": {"r²SCAN": 80.51, "HSE06": 80.5, "PBEsol": 80.27}, "shifts": [{"from": "the substrate's own line", "eV": {"r²SCAN": 0.5, "HSE06": 0.54, "PBEsol": 0.5}, "initial-state_part_in_r²SCAN_eV": 0.38, "final-state_part_in_r²SCAN_eV": 0.12}], "in_r²SCAN": {"bader_charge_without_and_with_the_hole_e": [2.46, 2.86], "correction_for_the_hole's_images_already_included_eV": 2.83}}, {"line": "Al 2p3/2", "atom": "Al8", "which_is": "surface Al bonded to 4 O", "atoms_like_it_with_itself": 1, "bond_lengths_ang": {"O": [1.73, 1.78, 1.8, 1.8]}, "height_over_the_clean_face's_outermost_heavy_atom_ang": -2.4, "binding_energy_eV": {"r²SCAN": 80.43, "HSE06": 80.41, "PBEsol": 80.18}, "shifts": [{"from": "the substrate's own line", "eV": {"r²SCAN": 0.42, "HSE06": 0.44, "PBEsol": 0.41}, "initial-state_part_in_r²SCAN_eV": 0.38, "final-state_part_in_r²SCAN_eV": 0.04}], "in_r²SCAN": {"bader_charge_without_and_with_the_hole_e": [2.48, 2.94], "correction_for_the_hole's_images_already_included_eV": 2.67}}], "agreement_of_the_functionals": {"shifts_whose_sign_they_agree_on": 7, "shifts_whose_sign_they_disagree_on": 0, "other_shifts_within_0.1_eV_of_zero_in_one_or_more": 1, "their_mean_span": "0.05 eV, or 8% of the shifts' mean size"}, "clean_face's_top_atoms'_binding_energies_in_r²SCAN_eV": ["O bonded to 3 Al, 0.7 Å deep: 536.45", "O bonded to 3 Al, 1.3 Å deep: 537.56", "Al bonded to 4 O, 1.8 Å deep: 80.06", "O bonded to 2 Al, 1.2 Å deep: 535.84", "O bonded to 2 Al, 0.9 Å deep: 536.95", "Al bonded to 5 O, 0.9 Å deep: 79.80", "Al bonded to 5 O, 2.2 Å deep: 80.39", "Al bonded to 3 O, 0.5 Å deep: 79.98"], "structure": {"about": "In Å, with z along the outward normal. The atoms with lines are numbered, and the rest of the species and the slab's nearest atoms follow.", "cell_ang": [[10.363, 0.0, 0.0], [-0.074, 10.699, 0.0], [0.0, 0.0, 24.0]], "atoms": ["Zr1 0.00 0.00 0.00", "Cl2 -2.02 -3.18 -1.05", "Cl3 2.02 1.47 0.42", "Cl4 1.28 -1.96 0.30", "O5 -0.33 1.68 -1.29", "Al6 -0.54 -2.31 -2.46", "Al7 1.33 2.12 -1.67", "Al8 0.87 -0.19 -3.80", "Cl -1.73 0.16 1.55", "O 2.29 3.40 -2.16", "O 1.06 -1.82 -3.26", "O 1.88 0.76 -2.69", "O 0.99 -0.17 -5.59", "O -0.59 0.85 -3.98", "O 0.06 -3.96 -2.83", "O -0.71 -0.66 -1.73", "Al -1.53 0.83 -2.47", "O -1.63 -2.06 -4.01", "Al -0.22 1.24 -5.76", "O -2.67 2.25 -2.70", "Al 1.56 -3.51 -3.86", "Al -1.25 -4.89 -3.41", "Al 3.59 0.60 -3.12", "O 1.28 2.50 -5.04", "O -4.31 -3.01 -3.02", "Al -3.32 -1.61 -3.61", "O 3.63 0.83 -4.89", "Al -1.07 -2.95 -5.50", "Al 3.87 3.59 -2.81", "O -2.80 -5.62 -2.95", "Al 2.15 -0.78 -6.75", "O 0.62 -3.38 -5.39", "O -3.12 -0.15 -2.63"]}, "run_times": ["the ground state of a slab in VASP, in PBEsol and then r²SCAN and then HSE06, with its answer to a field (104 atoms): 697 s on 16 vCPUs (Intel Xeon).", "a core hole of a slab in VASP, in PBEsol and then r²SCAN and then HSE06, 8 runs (104 atoms): 398 to 1,184 s each on 16 vCPUs (AMD EPYC, Intel Xeon)."]}